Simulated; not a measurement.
{"formula": "HfNb2Sb", "space_group": "Cmcm", "property": "optical response and colour of a metal", "method": {"name": "r²SCAN", "program": "dft", "known_error": "In our tests on 21 metals, its reflectance near 633 nm missed the measured one by 4 percentage points in the median, but by 19 to 28 in copper, TiN and AuAl₂, and in an earlier test by 38 in VN."}, "notes": ["The spectrum is that of independent particles, without local fields or spin–orbit coupling. The free electrons' damping isn't calculated, but taken as 0.1 eV. The transitions between bands are smeared by 0.1 eV, and their lifetimes, which would smooth peaks and dips, are left out.", "A reflectance is a flat surface's at normal incidence, and the colour is that of its mirror reflection in daylight. They and ε are means over polarisations. The film is free-standing and has that mean ε, and the sunlight is AM1.5G. The sphere is far smaller than the wavelength, and a value for a range is a mean over photon energy. The dip is the lowest clear local minimum from 390 to 750 nm, and its place is only rough.", "The lowest plasmon is taken as the first energy at which ε₁ rises through zero with an ε₂ under 2, or under 5 if that zero is sharp. The strongest peak of energy loss can lie far higher. Over 8 eV ε₁ often grazes zero, so the plasmon can be many eV wide, and another zero could have counted. Its energy hasn't been tested against measurement."], "structure": {"cell": {"a": 4.387, "b": 20.223, "c": 3.616}, "sites": [["Hf", "4c", 0, 0.1937, 0.25], ["Nb", "4c", 0, 0.556, 0.25], ["Nb", "4c", 0, 0.9396, 0.25], ["Sb", "4c", 0, 0.3372, 0.25]], "relaxed_in": "r²SCAN", "starting_structure": "a calculated one from the Alexandria database"}, "values": {"unscreened_plasma_energy_of_free_electrons_eV": 3.41, "least_unscreened_plasma_energy_over_polarisations_eV": 2.5, "polarisation_of_plasmon_and_onset": "along c", "lowest_plasmon_eV": 19.21, "interband_onset_eV": null, "reflectance_percent": {"450 nm": 52, "550 nm": 51, "633 nm": 54, "650 nm": 54}, "permittivity_at_633_nm": {"ε1": 1.8, "ε2": 22}, "dip_in_reflectance": {"wavelength_nm": 490, "reflectance_percent": 48}, "interband_ε2": {"0.5 eV": 73, "0.75 eV": 46, "1 eV": 37, "1.25 eV": 32, "1.5 eV": 28, "2 eV": 21, "3 eV": 17, "5 eV": 11}, "colour_CIELAB": {"L*": 77, "a*": 3, "b*": 0, "C*": 3}, "sunlight_absorbed_by_an_opaque_piece_percent": 43, "daylight_through_a_10_nm_film_percent": 23, "width_of_hyperbolic_range_eV": 0.0, "absorption_of_a_small_sphere_in_water_um2_per_um3": {"400 to 700 nm": 12, "700 to 1350 nm": 4.7}, "mean_interband_ε2_from_800_to_2500_nm": 40}, "ground_state": {"method": "r²SCAN", "program": "dft", "energy_above_hull_meV_per_atom": 49, "magnetic_order": "none"}, "notes_on_the_results": {"notes": ["The free electrons' plasma energy is 3.41 eV (3.6 along a, 2.5 along b and 4.0 along c). The plasmon is given for light polarised along c, where the crystal conducts best. That polarisation's ε₁ first rises through zero at 1.06 eV, but with an ε₂ of 33 that is too damped to count as a plasmon. The lowest zero that is sharp, or has little loss, is the plasmon at 19.21 eV.", "For light polarised along c, the ε₂ of the transitions between bands is already over 1 at 0.3 eV, the lowest energy that is looked at, so no onset is given. A clear window, in which it stays under 1 just above the plasmon, is looked for only where the plasmon lies under 5 eV.", "At 633 nm, by axis, ε is 2.4 + 21i along a, −0.66 + 24i along b and 3.7 + 21i along c. Depending on the polarisation, it reflects 53% along a, 57% along b and 51% along c, a contrast of 5 points by the unrounded values.", "The absorption of a small sphere of it in water has no strong, clear peak between 0.5 and 5 eV, but rises to 49 μm² per μm³ by 5 eV. The sphere's plasmon needs ε₁ near −3.5 and a small ε₂.", "From 0.65 eV to 1.37 eV, ε₁ is negative for one polarisation and positive for another, and that is the widest of several such stretches. But to count as hyperbolic it has to be larger in size than ε₂ in both, and no such range is 0.05 eV wide. Within that stretch it comes nearest at 1.02 eV, where ε is −8.8 + 39i along a, 8.9 + 39i along b and −1.2 + 33i along c."]}, "run_times": {"this_property": ["r²SCAN single point with independent-particle optics (8 atoms, 400 k-points, 200-point k-mesh for the optics, 145 bands, k·p interpolation between the k-points): 1.9 min on 4 vCPUs (AMD EPYC)."]}}